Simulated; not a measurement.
{"title": "Au dissolved in W₂C", "series": ["Au in conducting carbides, between the sites", "Au in conducting carbides, on a metal's site", "Au in conducting carbides, on a non-metal's site", "Guests in W₂C, between the sites", "Guests in W₂C, on the C site", "Guests in W₂C, on the W site"], "method": "Plane-wave PAW DFT in our DFT code, in a neutral periodic cell of the ideal crystal, of fixed size, at 0 K, with no zero-point energy or spin–orbit coupling. The learned potential PET-OMat-S 1.0 proposed starting structures, and gives none of the values. r²SCAN relaxed them with quicker settings: a 2×2×2 k-mesh, a smearing of 0.2 eV, coarser grids, larger cores for a host's late metals, and plane waves that fade out around 390 eV. r²SCAN's energies are single points at those structures, on a 6×6×6 mesh (interpolated from a coarser one) with that cutoff at 450 eV and a search for lower electronic and magnetic states, and are extrapolated from a smearing of 0.1 eV to none. PBEsol, RPBE and optB86b-vdW gave single points on the coarse mesh, with spin only where r²SCAN has moments and with those structures stretched to each one's own lattice, and take r²SCAN's correction for the mesh.", "definitions": "A solution energy is that of putting one guest atom in the crystal, and is positive where that costs energy. The guest comes from face-centred cubic Au. A removed host atom goes to a reservoir at either of two limits. Each is where the host meets that pure element (body-centred cubic W; diamond) or, if that comes first, where the other element's vacancies cost nothing. Each method has its own limits, which are named as in r²SCAN. These are outer bounds, which ignore antisites, the host's other compounds and any that the guest would form. A relaxation volume is by how much the defect would swell the crystal at a fixed shape (which the bulk modulus also assumes), from the cell's pressure. The strain energy is roughly what that swelling would take off the solution energy, and hasn't been taken off. A route's highest saddle includes the making of any vacancy, and so is its activation energy in equilibrium, along its easiest direction. Routes and sites that aren't listed aren't compared, and may be lower.", "known_errors": "These solution energies haven't been checked against measurements. Interstitials' barriers in compounds haven't been checked against measurements. In compounds, activation energies were on average 51% off the measured ones, and 9 of 10 were too high. That misses our mark for the values. In tests, a final mesh 1.6 times as dense moved 9 solution energies by 0.03 eV on average (0.9% of their size, and 0.06 eV at most). Cells of twice the size moved 15 solution energies by 0.05 eV on average (1.4% of their size, and 0.19 eV at most). VASP in our DFT code's place moved 9 solution energies by 0.01 eV on average (0.3% of their size, and 0.03 eV at most).", "host": {"name": "W₂C", "structure": "ε-Fe₂N type, a hexagonal metal with half its octahedral holes filled", "space_group": "P-31m (162)", "r²SCAN lattice constants, Å": [5.226, 5.226, 4.745], "r²SCAN bulk modulus, GPa": 352, "supercell": "108 sites, at least 11.48 Å from their images", "formation energy, eV per atom": {"r²SCAN": -0.03, "PBEsol": -0.08, "RPBE": -0.05, "optB86b-vdW": -0.07}, "r²SCAN mean Bader charges, e": {"W": 0.89, "C": -1.78}, "r²SCAN chemical potentials, in eV from the pure elements'": {"W-rich": {"W": 0.0, "C": -0.08}, "C-rich": {"W": -0.04, "C": 0.0}}}, "sites": {"on the W site": {"solution energy, eV": {"against pure W": {"r²SCAN": 2.64, "PBEsol": 2.71, "RPBE": 2.63, "optB86b-vdW": 2.64}, "W-rich": {"r²SCAN": 2.64, "PBEsol": 2.69, "RPBE": 2.6, "optB86b-vdW": 2.62}, "C-rich": {"r²SCAN": 2.6, "PBEsol": 2.59, "RPBE": 2.55, "optB86b-vdW": 2.55}}, "agreement": "r²SCAN, PBEsol, RPBE and optB86b-vdW put its value against pure W from 2.63 to 2.71 eV, a spread of 3% of r²SCAN's value.", "in r²SCAN": {"guest's nearest atoms' distances, Å": {"C": [2.24, 2.33, 2.33], "W": [2.7, 2.75, 2.75, 2.82, 2.83]}, "guest's Bader charge, e": -0.35, "guest's Bader volume, Å³": 17.0, "guest's moment, μB": 0.0, "relaxation volume, Å³": 4.4, "those distances in the perfect crystal, Å": {"C": [2.1, 2.12, 2.12]}, "guest's distance from the site, Å": 0.49, "largest move of a host atom, Å": 0.27, "strain energy of the fixed cell, eV": 0.02, "atoms around the guest (x y z from it, Å)": "C -1.05 -1.82 0.76; C -1.04 1.29 -1.63; C 1.64 -0.26 -1.63; W 0.84 1.46 2.11; W -1.89 -0.33 1.97; W 0.67 -1.80 1.97; W -0.19 2.79 -0.41; W 2.51 1.23 -0.41; W -2.77 1.31 -0.43; W 2.52 -1.75 -0.43; W 0.73 1.27 -2.77; C 1.61 2.78 0.70; W -2.82 -1.79 -0.34; W -0.13 -3.34 -0.34; W -1.90 -0.15 -2.86; W 0.82 -1.72 -2.85"}}, "on the C site": {"solution energy, eV": {"against pure C": {"r²SCAN": 6.0, "PBEsol": 6.12, "RPBE": 5.99, "optB86b-vdW": 5.82}, "W-rich": {"r²SCAN": 5.92, "PBEsol": 5.91, "RPBE": 5.89, "optB86b-vdW": 5.66}, "C-rich": {"r²SCAN": 6.0, "PBEsol": 6.12, "RPBE": 5.99, "optB86b-vdW": 5.82}}, "agreement": "r²SCAN, PBEsol, RPBE and optB86b-vdW put its value against pure C from 5.82 to 6.12 eV, a spread of 5% of r²SCAN's value.", "in r²SCAN": {"guest's nearest atoms' distances, Å": {"W": [2.47, 2.47, 2.47, 2.66, 2.66, 2.66], "C": [2.8, 3.03, 3.03, 3.03, 3.03, 3.03, 3.03]}, "guest's Bader charge, e": -0.71, "guest's Bader volume, Å³": 16.8, "guest's moment, μB": 0.0, "relaxation volume, Å³": 14.3, "those distances in the perfect crystal, Å": {"W": [2.1, 2.1, 2.1, 2.1, 2.1, 2.1]}, "guest's distance from the site, Å": 1.93, "largest move of a host atom, Å": 0.58, "strain energy of the fixed cell, eV": 0.17, "atoms around the guest (x y z from it, Å)": "W -2.25 0.00 1.03; W 1.12 -1.95 1.03; W 1.12 1.95 1.03; W 1.95 0.00 -1.81; W -0.97 -1.69 -1.81; W -0.97 1.69 -1.81; C 0.00 0.00 -2.80; C 2.59 1.51 -0.44; C 2.59 -1.51 -0.44; C 0.01 3.00 -0.44; C -2.60 1.49 -0.44; C 0.01 -3.00 -0.44; C -2.60 -1.49 -0.44; W 1.64 0.00 3.09; W -0.82 -1.42 3.09; W -0.82 1.42 3.09", "each Wyckoff site's energy over the lowest, with the quicker settings, eV": [["1a", 0.0], ["2d", 0.64]]}}, "added, as an interstitial": {"solution energy, eV": {"r²SCAN": 6.03, "PBEsol": 5.92, "RPBE": 6.05, "optB86b-vdW": 5.75}, "agreement": "r²SCAN, PBEsol, RPBE and optB86b-vdW put it from 5.75 to 6.05 eV, a spread of 5% of r²SCAN's value.", "in r²SCAN": {"form": "The guest lies off the sites, 2.11 Å from the nearest.", "guest's nearest atoms' distances, Å": {"C": [2.29, 2.29], "W": [2.55, 2.55, 2.55, 2.55, 2.55, 2.55]}, "guest's Bader charge, e": -0.47, "guest's Bader volume, Å³": 15.3, "guest's moment, μB": 0.0, "relaxation volume, Å³": 17.1, "atoms around the guest (x y z from it, Å)": "C 0.00 0.00 -2.29; C 0.00 0.00 2.29; W -1.05 -1.82 -1.44; W -1.05 1.82 -1.44; W 2.10 0.00 -1.44; W 1.05 -1.82 1.44; W -2.10 0.00 1.44; W 1.05 1.82 1.44; C -2.60 1.50 0.00; C 2.60 -1.50 0.00; C -2.60 -1.50 0.00; C 0.00 -3.00 0.00; C 0.00 3.00 0.00; C 2.60 1.50 0.00", "strain energy of the fixed cell, eV": 0.24}}}, "compared": {"W-rich": {"lowest of these sites": {"r²SCAN": "W site", "PBEsol": "W site", "RPBE": "W site", "optB86b-vdW": "W site"}, "each route's highest saddle over the guest on its lowest site, eV": {"as an interstitial": {"r²SCAN": 4.85, "PBEsol": 4.73, "RPBE": 4.8, "optB86b-vdW": 4.61}, "by W vacancies": {"r²SCAN": 4.1, "PBEsol": 4.55, "RPBE": 4.03, "optB86b-vdW": 4.29}}, "lowest of these routes": {"r²SCAN": "by W vacancies", "PBEsol": "by W vacancies", "RPBE": "by W vacancies", "optB86b-vdW": "by W vacancies"}}, "C-rich": {"lowest of these sites": {"r²SCAN": "W site", "PBEsol": "W site", "RPBE": "W site", "optB86b-vdW": "W site"}, "each route's highest saddle over the guest on its lowest site, eV": {"as an interstitial": {"r²SCAN": 4.9, "PBEsol": 4.84, "RPBE": 4.85, "optB86b-vdW": 4.68}, "by W vacancies": {"r²SCAN": 4.06, "PBEsol": 4.44, "RPBE": 3.98, "optB86b-vdW": 4.21}}, "lowest of these routes": {"r²SCAN": "by W vacancies", "PBEsol": "by W vacancies", "RPBE": "by W vacancies", "optB86b-vdW": "by W vacancies"}}}, "run_times": ["r²SCAN relaxation of the perfect supercell, in our DFT code (108 atoms): 67 s on 16 vCPUs (AMD EPYC).", "r²SCAN single points at the full cutoff, on the fine mesh with a search for lower electronic states, and on the coarse mesh, in our DFT code, 10 runs (108 to 109 atoms): 324 to 676 s each on 32 vCPUs (AMD EPYC, AMD EPYC 9755, Intel Xeon).", "single points in PBEsol, RPBE, optB86b-vdW, in our DFT code, 4 runs (108 to 109 atoms): 104 to 1,007 s each on 8 vCPUs (AMD EPYC, Intel Xeon).", "relaxations of a reference crystal or molecule in each functional, in our DFT code, 8 runs (1 to 9 atoms): 5 to 50 s each on 8 vCPUs (AMD EPYC, Intel Xeon).", "a search for single sites' forms with the learned potential PET-OMat-S 1.0, which only proposes structures, 2 runs (108 atoms): 87 to 273 s each on 4 vCPUs (AMD EPYC).", "r²SCAN relaxations of one site, in our DFT code, 2 runs (108 atoms): 234 to 489 s each on 8 vCPUs (AMD EPYC, Intel Xeon).", "a search for forms and paths with the learned potential PET-OMat-S 1.0, which only proposes structures (109 atoms): 1,285 s on 8 vCPUs (Intel Xeon).", "a stretch of the search for the lowest path, which is many r²SCAN relaxations and elastic bands, in our DFT code, 3 runs (109 atoms): 966 to 2,753 s each on 16 vCPUs (AMD EPYC)."]}